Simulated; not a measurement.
{"material": "amorphous Hf₇₇Si₉Zr₉Ta₅ oxide", "family": "amorphous high-κ oxides", "design": {"base": "Hf", "second": "Ta", "second_percent": 5, "third": "Si", "third_percent": 9, "fourth": "Zr", "fourth_percent": 9, "nitrogen": 0}, "nominal_atomic_percent": {"Hf": 25.45, "O": 66.94, "Si": 2.98, "Ta": 1.65, "Zr": 2.98}, "method": "The learned potential PET-MAD-S 1.6 cooled 6 melts of about 101 atoms (starting temperature 4200 to 4500 K) at 92 to 99 K/ps, with its pressure corrected to DFT's, to 45% of their starting temperature, and then to 300 K in a few ps. r²SCAN+rVV10 then relaxed each glass's atoms and volume at 0 K. Springs kept the hot anions from pairing. So fast a quench leaves more disorder than a real glass has, and the composition may really crystallise or unmix. VASP then calculated the cells in r²SCAN+rVV10 at one k-point, without spin. A learned potential proposes how the ions follow a strain or a field, and directions in which it slides are pinned. That can leave one cell's modulus a fifth too high. The moduli are Voigt's averages, an upper bound. Neighbours are counted within 1.32 times the cation's usual distance to its three nearest anions, and their means are over the cations. The mean bond length averages each kind of bond's median. The formation energy is from the elements' crystals and molecules, with no correction. The electrons' responses are plain r²SCAN's. The spectrum is of independent electrons on a finer mesh, with the empty bands raised by HSE06's shift. Tauc's line is fitted where α is 30,000 to 200,000 per cm, and no gap is given where it ends well below the cells' lowest transitions. The index is at 633 nm, from ε∞ in a finite field, with that spectrum's dispersion.", "check_against_measurements": {"summary": "Against measurements on dense films and bulk glasses of oxides and oxynitrides, this method's mean error, and its root-mean-square error in a change, were: density 1% low and 5% (45 cases); Young's modulus 18% low and 21% (29 cases); index 1% high and 3% (34 cases); dielectric constant κ 3% low and 37% (76 cases); Tauc gap 13% low and 23% (31 cases, and 1 with no value). Over amorphous materials of all sorts, they were 1% high and 2% for 50 bond lengths, and 1% high and 13% for 53 coordination numbers. No formation energy or thermal conductivity was compared.", "properties": {"density": {"bar": "met", "least_change_taken_as_resolved": "12%"}, "Young's modulus": {"bar": "missed, with an error in a change of 21% (23% among films), against a bar of 11% and 64% for predicting no change", "least_change_taken_as_resolved": "26%"}, "refractive index": {"bar": "missed, with an error in a change of 4.1% among films, against a bar of 3.5% and 19% for predicting no change", "least_change_taken_as_resolved": "7%"}, "dielectric constant κ": {"bar": "missed, with an error in a change of 37% (45% among films), against a bar of 15% and 90% for predicting no change", "least_change_taken_as_resolved": "57%"}, "Tauc gap": {"bar": "missed, with an error in a change of 23%, against a bar of 9% and 39% for predicting no change", "least_change_taken_as_resolved": "26%"}, "mean bond length": {"bar": "missed, with an error in a change of 2.7% among films, against a bar of 2% and 22% for predicting no change", "least_change_taken_as_resolved": "4%"}, "mean coordination number": {"bar": "missed, with an error in a change of 13% (15% among films), against a bar of 10% and 69% for predicting no change", "least_change_taken_as_resolved": "17%"}}}, "density_g_per_cm3": {"mean": 8.651, "standard_error": 0.122, "cells": 6}, "youngs_modulus_gpa": {"mean": 142.912, "standard_error": 6.645, "cells": 6}, "refractive_index": {"mean": 2.086, "standard_error": 0.02, "cells": 4}, "static_dielectric_constant": {"mean": 18.807, "standard_error": 1.488, "cells": 4}, "tauc_gap_ev": {"mean": 5.174, "standard_error": 0.051, "cells": 4}, "mean_coordination": {"mean": 6.299, "standard_error": 0.074, "cells": 6}, "mean_bond_length_angstrom": {"mean": 2.082, "standard_error": 0.004, "cells": 6}, "formation_energy_ev_per_atom": {"mean": -3.612, "standard_error": 0.01, "cells": 6}, "neighbours": {"Hf": {"O": {"number": 6.555, "median_distance_angstrom": 2.116}}, "O": {"Hf": {"number": 2.496, "median_distance_angstrom": 2.116}, "Si": {"number": 0.179, "median_distance_angstrom": 1.639}, "Ta": {"number": 0.152, "median_distance_angstrom": 1.988}, "Zr": {"number": 0.283, "median_distance_angstrom": 2.113}}, "Si": {"O": {"number": 4.056, "median_distance_angstrom": 1.639}}, "Ta": {"O": {"number": 6.2, "median_distance_angstrom": 1.988}}, "Zr": {"O": {"number": 6.389, "median_distance_angstrom": 2.113}}}, "spectrum": {"note": "Near and below the gap it includes the defect states that so fast a quench leaves.", "photon_energy_ev": [4.2, 4.7, 5.2, 5.7, 6.2, 6.7, 7.2, 7.7, 8.2], "epsilon_2": [0.0, 0.006, 0.052, 0.305, 1.029, 2.151, 3.462, 4.605, 5.139]}, "notes_on_the_results": {"remarks": ["HSE06's highest filled and lowest empty levels at Γ, which may be a defect's, lie 5.22, 4.93, 4.80, 5.12 eV apart in the cells. It puts the six levels on each side of the gap 1.12 eV further apart, on average, than r²SCAN does.", "Tauc's line is fitted to the cells' mean r²SCAN spectrum of independent electrons, raised by that much, where α is 30,000 to 200,000 cm⁻¹. α first reaches 10,000 cm⁻¹ at 5.35 eV and 100,000 cm⁻¹ at 6.10 eV.", "The cells' own indices are 2.037, 2.130, 2.074, 2.100, and those cells' mean density is 8.636 g/cm³."]}, "run_times": ["melt and quench on the learned potential PET-MAD-S 1.6 (with VASP's single points, to correct its pressure), 6 runs (99 to 103 atoms): 5,738 to 6,474 s each on 4 vCPUs (AMD EPYC).", "r²SCAN+rVV10 relaxation in VASP, 6 runs (99 to 103 atoms): 291 to 998 s each on 16 vCPUs (AMD EPYC, Intel Xeon).", "r²SCAN response to a field in VASP, 4 runs (100 to 103 atoms): 879 to 1,998 s each on 16 vCPUs (AMD EPYC, Intel Xeon).", "r²SCAN+rVV10 force constants in VASP, 4 runs (100 to 103 atoms): 489 to 805 s each on 16 vCPUs (AMD EPYC, Intel Xeon).", "r²SCAN+rVV10 elastic constants in VASP, 6 runs (99 to 103 atoms): 813 to 1,565 s each on 16 vCPUs (AMD EPYC, Intel Xeon).", "HSE06 levels in VASP, 4 runs (100 to 103 atoms): 143 to 274 s each on 16 vCPUs (AMD EPYC).", "r²SCAN optical spectrum in VASP, 4 runs (100 to 103 atoms): 564 to 586 s each on 16 vCPUs (AMD EPYC, Intel Xeon)."]}